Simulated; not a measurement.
{"formula": "PbO", "space_group": "Cmcm", "property": "band gap under pressure", "method": {"name": "r²SCAN+rVV10, from cells of slightly less and more volume with the shape and atoms relaxed, at 0 K", "program": "dft", "known_error": "In our tests of r²SCAN on nine mostly stiff crystals without moments, the gap's dE/d ln V was on average 1.0 eV from the measured one and its dE/dP 7 meV per GPa, though a soft crystal's error per GPa can be many times that."}, "notes": ["Its molecules, chains or layers are only weakly bound to one another, so the modulus, and any slope per GPa, is rough.", "The slopes leave out spin–orbit coupling, which can change them.", "The remaining notes are on the crystal's structure and ground state.", "The gap in r²SCAN+rVV10 is typically 20 to 30% too narrow, by our tests.", "With spin–orbit coupling a gap in r²SCAN+rVV10 is usually too narrow, so it needn't be nearer the real one than the gap without."], "caution": "Some of these results are doubtful; see the notes after them.", "values": {"gap_slope_with_pressure_meV_per_GPa": -207, "gap_slope_with_log_volume_eV": 5.55, "least_direct_gap_slope_with_log_volume_eV": 6.06, "hydrostatic_bulk_modulus_GPa": 26.8}, "measured": ["Measured on PbO (phase not stated): bulk modulus 23.1 GPa.", "Measured on PbO (massicot (β-PbO), Pbcm): bulk modulus 23 GPa (298 K, isothermal)."], "structure": {"cell": {"a": 3.471, "b": 12.591, "c": 3.497}, "sites": [["Pb", "4c", 0, 0.14, 0.25], ["O", "4c", 0, 0.3162, 0.25]], "relaxed_in": "r²SCAN+rVV10", "starting_structure": "a calculated one from the Open Quantum Materials Database"}, "ground_state": {"method": "r²SCAN+rVV10", "program": "dft", "energy_above_hull_meV_per_atom": 53, "band_gap_eV": 1.65, "band_gap_with_spin_orbit_eV": 1.53, "magnetic_order": "none"}, "notes_on_the_results": {"notes": ["With 2% less and more volume (steps of 0.02 in ln V), and the shape and atoms relaxed, the pressure changes by +0.60 and −0.47 GPa, which is a bulk modulus of 26.8 GPa. Each 1% of volume changes a by 0.12%, b by 0.84% and c by 0.03%.", "The r²SCAN+rVV10 gap changes by −114 meV when squeezed and by +108 meV when stretched, so dE/d ln V is 5.55 eV and dE/dP is −206.9 meV per GPa.", "The least direct gap changes by −124 meV when squeezed and by +118 meV when stretched, so its dE/d ln V is 6.06 eV and its dE/dP is −226.1 meV per GPa.", "In this method a strain lowers the structure's energy, so it is mechanically unstable, and these results are for it with its symmetry kept.", "The remaining notes are on the crystal's structure and ground state.", "The crystal lies 53 meV per atom above another structure of this formula, a measured one (COD 9012701) in space group P4/nmm."]}, "run_times": {"this_property": ["r²SCAN+rVV10 relaxation in a fixed cell, 6 runs (4 atoms, 540 k-points): from 16 s (1 step) to 31 s (4 steps) on 4 vCPUs (Intel Xeon), summing to 2.4 min.", "r²SCAN+rVV10 single point with band energies, 3 runs (4 atoms, 160 k-points, bands at 80 k-points): 12 to 13 s each on 4 vCPUs (Intel Xeon), summing to 38 s.", "Together these used 12 vCPU-minutes."]}}